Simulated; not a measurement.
{"formula": "Tm4Os7Ge6", "space_group": "Im-3m", "property": "orbital make-up of the electronic states", "method": {"name": "r²SCAN, with Löwdin's projections of the states", "program": "our DFT code", "known_error": "In our tests on 61 crystals, our DFT code and VASP agreed within 0.05 eV on a centre and 1 point on a share nine times in ten, but another choice of orbitals often changes a share by 10 to 60% of itself, and typically moves a centre by 0.1 eV, or by 0.3 for an early metal's d and 0.7 for a metal's p."}, "notes": ["Our DFT code projects the states on free atoms' orbitals, made orthogonal by Löwdin's method, and our own script averages over energy, so counts and shares are approximate.", "A shell's centre is the mean energy of the middle 80% of its filled states, over all its element's atoms, and its marks are the means around their 10% and 90% points. Its count includes its share of the bonds, so a formally empty shell has one too.", "Energies are from the Fermi level, and states are counted down to −12 eV, or −17 for Tm 5d, Ge 4s and Ge 4p. A shell may have gaps between its marks, so its centre is a mean and needn't be a level. Weight in a distant band can pull a mark far out, and the centre too.", "Densities of states are of both spins, and are converged to about 5%, except beside narrow peaks and in dips. Those at the Fermi level are averaged over about 0.1 eV, so beside a steep edge they take in its tail.", "The rest of the states lies in shells that aren't named, such as most elements' outer s, or in no orbital, as between the atoms. Most metals' empty p shells aren't projected on, so their neighbours' counts and shares take in part of that weight.", "The d shell of Tm is wide enough to take in part of the neighbours' states, so its weight in the filled states and at the Fermi level can be too high.", "These states are calculated without spin–orbit coupling, which would split Os 5d.", "The remaining notes are on the crystal's structure and ground state.", "Tm is calculated as trivalent, with its 4f electrons held in the core, so their moment and levels are left out. Its PAW file is pslibrary's, regenerated with an added f projector that was set by agreement with VASP.", "The ground state's values with spin–orbit coupling are our DFT code's without it, plus the changes that VASP finds in r²SCAN, since our DFT code can't add it with our PAW files that hold 4f electrons in the core.", "r²SCAN can give a metal moments that are too large, or that the real one lacks, and can choose the wrong order."], "structure": {"cell": {"a": 8.27}, "sites": [["Tm", "8c", 0.25, 0.25, 0.25], ["Os", "2a", 0, 0, 0], ["Os", "12d", 0.25, 0, 0.5], ["Ge", "12e", 0.3109, 0, 0]], "relaxed_in": "r²SCAN", "starting_structure": "a calculated one from the Materials Project"}, "values": {"filled_shells": {"Tm 5d": {"electrons_per_atom": 2.2, "centre_eV": -3.11, "lower_mark_eV": -7.9, "upper_mark_eV": -0.6}, "Os 5d": {"electrons_per_atom": 7.1, "centre_eV": -2.4, "lower_mark_eV": -5.0, "upper_mark_eV": -0.5}, "Ge 4s": {"electrons_per_atom": 1.3, "centre_eV": -9.17, "lower_mark_eV": -10.8, "upper_mark_eV": -4.3}, "Ge 4p": {"electrons_per_atom": 2.8, "centre_eV": -3.49, "lower_mark_eV": -6.2, "upper_mark_eV": -0.9}}, "states_at_the_fermi_level_per_eV_per_atom": 0.87, "mean_states_per_eV_per_atom_in_ranges_from_the_fermi_level": {"−1.5 to 0 eV": 0.78, "−0.3 to 0 eV": 0.92, "0 to 0.3 eV": 0.67, "0 to 1.5 eV": 0.4}, "shares_at_the_fermi_level_percent": {"Os 5d": 71, "Ge 4p": 14, "Tm 5d": 9, "Ge 4s": 1, "the rest": 6}, "states_at_the_fermi_level_per_eV_per_atom_of_its_element": {"Tm 5d": 0.34, "Os 5d": 1.5, "Ge 4s": 0.018, "Ge 4p": 0.34}}, "ground_state": {"method": "r²SCAN", "program": "our DFT code", "energy_above_hull_meV_per_atom": 8, "magnetic_order_without_4f_moments": "ferromagnetic", "kind_of_order_is_decided_in_this_method": false}, "notes_on_the_results": {"notes": ["Within 1.5 eV of the Fermi level the density of states, per eV and atom and averaged over about 0.1 eV, is highest (1.19) at the lower end of that range. Within 1.5 eV of the Fermi level it is lowest (0.083) at +0.50 eV."]}, "run_times": {"this_property": ["Our DFT code, r²SCAN single point with density of states (17 atoms, 6×6×6 k-mesh, 11×11×11 k-mesh for the density of states, spin-polarised): 50 s on 16 vCPUs (AMD EPYC)."]}}